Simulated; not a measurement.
{"formula": "Si3N4", "space_group": "Fd-3m", "property": "the elastic constants, and the bulk, shear and Young's moduli, in HSE06+D3", "method": {"name": "small strains in HSE06, starting from the crystal as relaxed in HSE06+D3", "program": "dft", "run_in": "HSE06+D3", "as_run": ["The DFT code strained the relaxed crystal in HSE06+D3. Its stresses are corrected for a coarse k-mesh by runs of r²SCAN+rVV10."], "in_general": "The crystal is relaxed in HSE06, with D3 dispersion if its ground state is in HSE06+D3 or has layers, chains or molecules, and strained slightly along each independent direction, in its magnetic order. Each cell's atoms are relaxed on a coarse k-mesh, and r²SCAN's change of stress on a fine one corrects for that, except in magnetic, correlated or nearly gapless insulators. The moduli are Hill's means at 0 K. The DFT code relaxes the crystal and each strained cell's atoms, and gives the stresses. Our own scripts combine them and fit the constants."}, "notes": ["The DFT code strained the relaxed crystal in HSE06+D3. Its stresses are corrected for a coarse k-mesh by runs of r²SCAN+rVV10."], "structure": {"origin_choice": 2, "cell": {"a": 7.658}, "sites": [["Si", "8a", 0.125, 0.125, 0.125], ["Si", "16d", 0.5, 0.5, 0.5], ["N", "32e", 0.2573, 0.2573, 0.2573]], "relaxed_in": "HSE06+D3", "starting_structure": "a calculated one from the Open Quantum Materials Database"}, "values": {"bulk_modulus_in_HSE06+D3_in_GPa": 345, "shear_modulus_in_HSE06+D3_in_GPa": 284, "Young's_modulus_in_HSE06+D3_in_GPa": 669}, "notes_on_the_results": {"notes": ["Elastic constants in GPa (atoms relaxed under strains of about 1%): C₁₁ = 601, C₁₂ = 218, C₄₄ = 370.", "A polycrystal, by Hill's mean: bulk modulus 345 GPa, shear modulus 284 GPa, Young's modulus 669 GPa, Poisson's ratio 0.18.", "Held at the hybrid's lattice and not its own, and with its atoms relaxed, r²SCAN+rVV10 gives a bulk modulus of 359 GPa and a shear modulus of 287 GPa."]}, "run_times": {"this_calculation": ["r²SCAN+rVV10 relaxation in a fixed cell for the elastic constants (14 atoms, 6×6×6 k-mesh, 3 steps): 7 s on 4 vCPUs (AMD EPYC).", "r²SCAN+rVV10 relaxation in a fixed cell for the elastic constants, 2 runs (14 atoms, 6×6×6 k-mesh, 4 steps): 9 s each on 16 vCPUs (Intel Xeon).", "HSE06+D3 relaxation in a fixed cell for the elastic constants, 2 runs (14 atoms, 3×3×3 k-mesh, 2 steps): 7 s each on 16 vCPUs (AMD EPYC).", "r²SCAN+rVV10 single point for the elastic constants, 4 runs (14 atoms): from 4 s (3×3×3 k-mesh) to 6 s (6×6×6 k-mesh) on 4 vCPUs (AMD EPYC), summing to 20 s.", "Together these used 10 vCPU-minutes."]}}